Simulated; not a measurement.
{"formula": "Th2PuSe3", "space_group": "P-3m1", "property": "orbital make-up of the electronic states", "method": {"name": "r²SCAN+rVV10, with Löwdin's projections of the states", "program": "our DFT code", "known_error": "In our tests on 61 crystals, our DFT code and VASP agreed within 0.05 eV on a centre and 1 point on a share nine times in ten, but another choice of orbitals often changes a share by 10 to 60% of itself, and typically moves a centre by 0.1 eV, or by 0.3 for an early metal's d and 0.7 for a metal's p."}, "notes": ["Our DFT code projects the states on free atoms' orbitals, made orthogonal by Löwdin's method, and our own script averages over energy, so counts and shares are approximate.", "A shell's centre is the mean energy of the middle 80% of its filled states, over all its element's atoms, and its marks are the means around their 10% and 90% points. Its count includes its share of the bonds, so a formally empty shell has one too.", "Energies are from the Fermi level, and states are counted down to −12 eV, or −17 for Th 6d, Pu 6d and Se 4p. A shell may have gaps between its marks, so its centre is a mean and needn't be a level. Weight in a distant band can pull a mark far out, and the centre too.", "In reality the 5f states of Pu are much changed by spin–orbit coupling and by correlation, which are left out, so their figures are only a rough guide.", "Densities of states are of both spins, and are converged to about 5%, except beside narrow peaks and in dips. Those at the Fermi level are averaged over about 0.1 eV, so beside a steep edge they take in its tail.", "The rest of the states lies in shells that aren't named, such as most elements' outer s, or in no orbital, as between the atoms. Most metals' empty p shells aren't projected on, so their neighbours' counts and shares take in part of that weight.", "The d shells of Th and Pu are wide enough to take in part of the neighbours' states, so their weight in the filled states and at the Fermi level can be too high.", "The f shell of Th is empty in the free atom, so its count is mixed in from other states, and its weight in the filled states and at the Fermi level depends much on the projection.", "These states are calculated without spin–orbit coupling, which would split Se 4p, Th 5f and Th 6d.", "The remaining notes are on the crystal's structure and ground state.", "A partly filled 5f shell has several states in r²SCAN, and a calculation can end in one that is up to 0.1 eV per atom above the lowest, with another gap and another ranking of the magnetic orders. In our tests, r²SCAN's volumes for metals with moments on plutonium ran from 6% too small to 10% too large.", "The ground state's moments on plutonium are the spins alone, without the orbital moments that spin–orbit coupling brings. The real moments on plutonium, and their order, may be quite different, and in many such metals they vanish.", "DFT can miss strong correlation in the 5f bands of plutonium, so the real states at the Fermi level may be quite different.", "r²SCAN+rVV10 can give a metal moments that are too large, or that the real one lacks, and can choose the wrong order."], "caution": "The crystal's structure or ground state is in some doubt; see the notes after the results.", "structure": {"cell": {"a": 4.186, "c": 10.188}, "sites": [["Th", "2d", "1/3", "2/3", 0.3336], ["Pu", "1a", 0, 0, 0], ["Se", "1b", 0, 0, 0.5], ["Se", "2d", "1/3", "2/3", 0.8376]], "relaxed_in": "r²SCAN+rVV10", "starting_structure": "a guess, made by putting other elements into another crystal's structure, and relaxing or resizing it with learned potentials"}, "values": {"filled_shells": {"Th 6d": {"electrons_per_atom": 2.8, "centre_eV": null, "lower_mark_eV": null, "upper_mark_eV": -0.4}, "Th 5f": {"electrons_per_atom": 0.6, "centre_eV": -1.89, "lower_mark_eV": -5.2, "upper_mark_eV": -0.1}, "Pu 6d": {"electrons_per_atom": 2.1, "centre_eV": null, "lower_mark_eV": null, "upper_mark_eV": -0.5}, "Pu 5f": {"electrons_per_atom": 5.6, "centre_eV": -0.82, "lower_mark_eV": -1.6, "upper_mark_eV": -0.2}, "Se 4p": {"electrons_per_atom": 4.2, "centre_eV": -4.9, "lower_mark_eV": -6.1, "upper_mark_eV": -4.1}}, "states_at_the_fermi_level_per_eV_per_atom": 0.71, "mean_states_per_eV_per_atom_in_ranges_from_the_fermi_level": {"−1.5 to 0 eV": 1.0, "−0.3 to 0 eV": 0.93, "0 to 0.3 eV": 0.78, "0 to 1.5 eV": 1.33}, "shares_at_the_fermi_level_percent": {"Pu 5f": 36, "Th 6d": 25, "Th 5f": 20, "Pu 6d": 10, "Se 4p": 4, "the rest": 5}, "states_at_the_fermi_level_per_eV_per_atom_of_its_element": {"Th 6d": 0.53, "Th 5f": 0.43, "Pu 6d": 0.43, "Pu 5f": 1.53, "Se 4p": 0.05}}, "ground_state": {"method": "r²SCAN+rVV10", "program": "our DFT code", "energy_above_hull_meV_per_atom": 8, "magnetic_order": "antiferromagnetic"}, "notes_on_the_results": {"notes": ["Part of Th 6d lies far down, among the s bands, which pull its lower mark down to −9.5 eV, and can pull its centre too, which comes out at −3.40 eV, so neither is given as a value.", "Part of Pu 6d lies far down, among the s bands, which pull its lower mark down to −12.8 eV, and can pull its centre too, which comes out at −4.38 eV, so neither is given as a value.", "Within 1.5 eV of the Fermi level the density of states, per eV and atom and averaged over about 0.1 eV, is highest (2.90) at the upper end of that range. Within 1.5 eV of the Fermi level it is lowest (0.33) at the lower end of that range.", "The remaining notes are on the crystal's structure and ground state.", "A distortion to a lower symmetry strains the crystal by up to 1.0%, which is averaged out in the structure that is given."]}, "run_times": {"this_property": ["Our DFT code, r²SCAN+rVV10 single point with density of states (12 atoms, 405 k-points, 2,560-point k-mesh for the density of states, spin-polarised): 5.7 min on 16 vCPUs (Intel Xeon)."]}}